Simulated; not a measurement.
{"formula": "Bi3InSn2Se8", "space_group": "C2/m", "property": "surface energy and band edges", "of": {"face": "(0 1 0)", "termination": "Bi3InSn2Se8, with Bi3InSn2Se8 at 2.06 Å beneath it as cut"}, "method": {"name": "r²SCAN+rVV10 on a slab", "program": "dft", "known_error": "In our r²SCAN tests on ten faces, ionisation energies were 0.8 eV too low on average and up to 1.7 (MgO and ZnO), and seven faces' affinities 0.4 eV off on average and up to 1.2; the surface energy is untested."}, "notes": ["The cut breaks 6.2 Bi–Se (2.81 to 3.09 Å), 2.1 In–Se (2.80 Å) and 2.1 Sn–Se (2.84 Å) bonds per nm², besides 2.1 Sn–Se (3.27 Å) contacts, for the two new faces together.", "The slab is bare and stoichiometric. A learned potential (PET-OMat) chose its cut and starting positions, from which r²SCAN+rVV10 relaxed it, with its middle held. A reconstruction may have been missed.", "The remaining notes are on the crystal's structure and ground state.", "Without spin–orbit coupling, the gap in r²SCAN+rVV10 of a compound of Pb, Bi or Po can be far wider than the real one, as it is in PbTe and Bi₂Te₃.", "With spin–orbit coupling a gap in r²SCAN+rVV10 is usually too narrow, so it needn't be nearer the real one than the gap without."], "caution": "Some of these results are doubtful; see the notes after them.", "structure": {"cell": {"a": 13.636, "b": 4.123, "c": 15.429, "beta": 114.09}, "sites": [["Bi", "2a", 0, 0, 0], ["Bi", "4i", 0.3495, 0, 0.1396], ["In", "2d", 0, 0.5, 0.5], ["Sn", "4i", 0.2819, 0, 0.6428], ["Se", "4i", 0.0028, 0, 0.1918], ["Se", "4i", 0.1184, 0, 0.4648], ["Se", "4i", 0.3354, 0, 0.9365], ["Se", "4i", 0.3397, 0, 0.3209]], "relaxed_in": "r²SCAN+rVV10", "starting_structure": "a calculated one from the Open Quantum Materials Database", "slab": {"atoms": 126, "thickness_A": 18.6, "surface_cell": {"a": 13.64, "b": 15.43, "gamma": 114.1}}}, "values": {"surface_energy_J_per_m2": 0.53, "ionisation_energy_eV": 5.16, "electron_affinity_eV": 4.7, "gap_at_face_eV": 0.47, "tensile_surface_stress_averaged_over_directions_N_per_m": 0.7, "outer_atoms_move_out_from_slab_middle_A": {"In": -0.51, "Se": {"least": -0.13, "greatest": 0.36}, "Bi": {"least": -0.16, "greatest": 0.0}, "Sn": -0.23}}, "ground_state": {"method": "r²SCAN+rVV10", "program": "dft", "energy_above_hull_meV_per_atom": 8, "magnetic_order": "none"}, "notes_on_the_results": {"notes": ["HSE06 wasn't run on this slab, and so gives no band edges, but it gives the crystal a gap of 0.65 eV.", "The surface stress isn't converged with thickness: a thinner slab gives 1.0 N/m.", "The values leave out spin–orbit coupling, which takes the crystal's gap from 0.47 to 0.00 eV, and can move both band edges. If it inverts the bands, the real face may have states that cross the gap.", "The remaining notes are on the crystal's structure and ground state.", "Spin–orbit coupling takes the ground state's density of states at the Fermi level from 0.00 to 0.03 per eV per atom."]}, "run_times": {"this_property": ["The learned potential PET-OMat, first guess at the structure, which DFT may not use (14 atoms): 9 s on 4 vCPUs (Intel Xeon).", "The learned potential PET-OMat, screening and relaxations of candidate slabs, 4 runs (at most 128 atoms): from 54 s (1 face) to 13 min (15 faces) on 16 vCPUs, summing to 17 min.", "r²SCAN+rVV10 relaxation in a fixed cell, 6 runs (cell with vacuum): from 42 s (28 atoms, 12 k-points, 7 steps) to 2.6 min (84 atoms, 6 k-points, 6 steps) on 16 vCPUs (AMD EPYC), summing to 10 min.", "r²SCAN+rVV10 single point, 12 runs: from 13 s (14 atoms, 84 k-points) to 2.2 min (28 atoms, 112 k-points, cell with vacuum) on 16 vCPUs (AMD EPYC), summing to 12 min.", "r²SCAN+rVV10 single point, 3 runs: from 14 s (14 atoms, 84 k-points) to 60 s (14 atoms, 560 k-points) on 16 vCPUs (AMD EPYC), summing to 89 s.", "r²SCAN+rVV10 single point with band energies, 4 runs: from 10 s (14 atoms, 64 k-points, bands at 1 k-point) to 6.6 min (126 atoms, 6 k-points, bands at 14 k-points, cell with vacuum) on 16 vCPUs (AMD EPYC), summing to 12 min.", "r²SCAN+rVV10 single point with band energies (14 atoms, 40 k-points, bands at 1 k-point): 17 s on 4 vCPUs (AMD EPYC).", "HSE06 single point with band energies (14 atoms, 40 k-points, bands at 4 k-points): 55 s on 32 vCPUs (Intel Xeon).", "HSE06 single point, 2 runs (cell with vacuum): 3.2 min (28 atoms, 8 k-points) and 4.3 min (56 atoms, 4 k-points) on 16 vCPUs (AMD EPYC).", "Together these used 17 vCPU-hours.", "These runs were for 4 cuts of its faces together."]}}